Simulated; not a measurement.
{"formula": "Na2TlCeI6", "space_group": "R3", "property": "effective masses", "method": {"name": "r²SCAN+U without spin–orbit coupling or phonons, as the bare bands' conductivity masses, averaged over each edge's carriers at 300 K", "program": "The DFT code and BoltzTraP2 26.3.1"}, "notes": ["A carrier's mass is the harmonic mean over directions.", "The distance to the next band is the least at one k-point, among the states within 0.1 eV of the edge.", "A density-of-states mass is that of one band with both spins which would hold as many carriers.", "Spin–orbit coupling on its heavy atoms can change the masses markedly.", "The moments are held in their order, which a real crystal may have lost at 300 K. Another order, even of nearly the same energy, can halve or double a heavy mass.", "Values are capped at 50 mₑ. A heavier mass is only rough, and the interpolation's noise can make it far too light.", "These masses can depend strongly on the U, and with the same U two codes differed by a quarter in one of our tests. Real carriers in such a crystal may hop as small polarons, which are left out.", "Coordinates of k are in the reciprocal axes of the conventional cell.", "The remaining notes are on the crystal's structure and ground state.", "In our tests on UO₂, CeO₂ and CeF₃, the gap in r²SCAN+U was about 1 to 3 eV too narrow (against the measured gaps in Chen and Kaltsoyannis, J. Phys. Chem. C 126, 11426, 2022; Lukens et al., Chemical Science, 2023; and Itoh et al., Journal of Luminescence, 2009).", "r²SCAN+U can choose the wrong magnetic order, or give one to a crystal that really has none."], "caution": "Some of these results are doubtful; see the notes after them.", "values": {"electron_mass_mₑ": "over 50", "electron_masses_by_direction_mₑ": {"in the ab plane": "over 50", "along c": "over 50"}, "electron_density_of_states_mass_mₑ": 26, "effective_density_of_conduction_states_at_300_K_per_cm3": 3.3e+21, "conduction_bottom_at": "zone-boundary point k = (0, 0.5, 1)", "distance_to_the_next_conduction_band_of_its_spin_eV": 0.0, "distance_to_the_conduction_bottom_of_the_other_spin_eV": 0.89, "hole_mass_mₑ": "over 50", "hole_masses_by_direction_mₑ": {"in the ab plane": "over 50", "along c": "over 50"}, "hole_density_of_states_mass_mₑ": 19, "effective_density_of_valence_states_at_300_K_per_cm3": 2e+21, "valence_top_at": "Γ", "distance_to_the_next_valence_band_of_its_spin_eV": 0.19, "distance_to_the_valence_top_of_the_other_spin_eV": 0.18}, "structure": {"cell": {"a": 8.155, "c": 22.458}, "sites": [["Na", "3a", 0, 0, 0], ["Na", "3a", 0, 0, 0.4889], ["Tl", "3a", 0, 0, 0.1889], ["Ce", "3a", 0, 0, 0.6768], ["I", "9b", -0.002, 0.3396, 0.4167], ["I", "9b", 0.0148, 0.6275, 0.2543]], "relaxed_in": "r²SCAN+U (U = 1 eV on Ce)", "starting_structure": "a calculated one from the Alexandria database"}, "ground_state": {"method": "r²SCAN+U", "program": "dft", "energy_above_hull_meV_per_atom": 25, "magnetic_order": "ferromagnetic", "kind_of_order_is_decided_in_this_method": false}, "notes_on_the_results": {"notes": ["Electrons, whose edge lies at the zone-boundary point k = (0, 0.5, 1): 140 mₑ in the ab plane and 110 along c, with a harmonic mean of 130. Their density-of-states mass, that of one band with both spins which would hold as many carriers as all their valleys do, is 25.7 mₑ. At the edge's own wavevector, the next band of its spin lies 0.01 eV higher. Among the states within 0.1 eV of the edge, that vertical distance falls to zero. The other spin's edge lies about 0.89 eV higher.", "The valence band comes within 0.02 eV of its top at the zone-boundary point k = (0, 0.5, 1) too.", "Holes, whose edge lies at Γ: 4300 mₑ in the ab plane and 3200 along c, with a harmonic mean of 3800. Their band comes within 0.02 eV of that edge at the zone-boundary point k = (0, 0.5, 1), where the gap counts as direct. Their density-of-states mass, that of one band with both spins which would hold as many carriers as all their valleys do, is 18.8 mₑ. At the edge's own wavevector, the next band of its spin lies 0.28 eV lower. Among the states within 0.1 eV of the edge, that vertical distance falls to about 0.19 eV. The other spin's edge lies about 0.18 eV lower.", "HSE06 puts the conduction bottom at zone-boundary point k = (0.5, 0, 0.5), so the electrons' masses may differ from these.", "HSE06 puts the valence top at zone-boundary point k = (0, 0, 1.5), so the holes' masses may differ from these.", "The gap of these bands, 2.10 eV, is well under HSE06's, 3.85, so their edges may be other states than the real ones, or have other shapes.", "The conduction band may be cerium's 4f, which r²SCAN misplaces.", "The remaining notes are on the crystal's structure and ground state.", "The magnetic order is undecided, since the lowest states are too close to rank with confidence. The spins lie 8.2 Å or more apart and hardly couple, so they would be paramagnetic at all but the lowest temperatures."], "on_the_method": {"known_error": "We have no test on magnets or on bands as narrow as its electrons' and holes', whose masses depend strongly on the functional and the U, and whose real carriers often hop as small polarons."}}, "run_times": {"this_property": ["r²SCAN+U single point with band energies, 5 runs (10 atoms, 98 k-points, spin-polarised): from 74 s (bands at 1 k-point) to 5.3 min (bands at 320 k-points) on 16 vCPUs (Intel Xeon), summing to 14 min.", "BoltzTraP2, band interpolation and Boltzmann transport (10 atoms, 6 bands, 93 irreducible k-points): 3 s on 4 vCPUs (AMD EPYC).", "Together these used 3.8 vCPU-hours."]}}